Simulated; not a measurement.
{"formula": "PbCu2(AsO4)(OH)3·2H2O", "space_group": "P2_1/c", "property": "magnetic ground state among collinear orders", "method": {"name": "r²SCAN+rVV10", "program": "dft", "known_error": "On insulators without a U in our tests, it told rightly whether a magnet has a net moment or is an antiferromagnet in 124 of 135, missed measured ordered moments by 0.4 μB on average, and gave an order to 9 of 22 that really have none. Its competing phases and elements may have used any of our builds. Put on one zero, their energies agreed within 0.13 meV per atom in nine of ten, but about one magnetic run in fifty ended in another state."}, "notes": ["The moments are spins alone, and a site's is that within a sphere whose radius is about 0.4 of its atom's shortest bond.", "A label such as Cu1 counts that element's sites, in the structure's order.", "The values with spin–orbit coupling rest on a further run, with no atom moved and the spins started along c. All the others leave it out.", "r²SCAN binds monovalent Cu in oxides too weakly against divalent Cu and the metal, by about 0.1 eV for each Cu atom in our test against measurement. So it makes Cu₂O unstable against CuO and Cu, though the real one is stable.", "Without a U, the gap in r²SCAN+rVV10 of a compound with moments on an open d shell can be several times too narrow."], "caution": "Some of these results are doubtful; see the notes after them.", "values": {"magnetic_order": "antiferromagnetic", "kind_of_order_is_decided_in_this_method": true, "net_moment_μB_per_formula_unit": 0.0, "site_moments_μB": {"Cu1": [0.69, -0.69], "Cu2": [0.69, -0.69], "O2": [0.06, -0.06], "O3": [0.08, -0.08]}, "with_spin_orbit": {"sizes_of_spin_moments_μB": {"Cu": 0.69}}, "without_it_on_the_same_k_points": {"sizes_of_spin_moments_μB": {"Cu": 0.69}}, "list_of_orders": [{"order": "the ground state's order (spins opposed in all of the Cu1–Cu2 pairs at 2.88 Å, none at 2.91 Å, none of the Cu1–Cu1 pairs at 4.74 Å and all of the Cu1–Cu2 pairs at 6.06 Å)", "energy_meV_per_magnetic_atom": -3.4}, {"order": "spins opposed in all of the Cu1–Cu2 pairs at 2.88 Å, none at 2.91 Å, all of the Cu1–Cu1 pairs at 4.74 Å and all of the Cu1–Cu2 pairs at 6.06 Å", "energy_meV_per_magnetic_atom": -3.4}, {"order": "spins opposed in all of the Cu1–Cu2 pairs at 2.88 Å, none at 2.91 Å, all of the Cu1–Cu1 pairs at 4.74 Å and none of the Cu1–Cu2 pairs at 6.06 Å", "energy_meV_per_magnetic_atom": -2.6}, {"order": "parallel spins", "energy_meV_per_magnetic_atom": 0}]}, "structure": {"cell": {"a": 5.793, "b": 7.972, "c": 18.27, "beta": 105.73}, "sites": [["Pb", "4e", 0.0563, 0.2388, 0.2993], ["Cu", "4e", 0.1256, 0.1363, 0.6191], ["Cu", "4e", 0.3727, 0.6341, 0.8793], ["H", "4e", 0.2764, 0.667, 0.5789], ["H", "4e", 0.1023, 0.6209, 0.361], ["H", "4e", -0.0079, 0.1791, 0.9679], ["H", "4e", 0.2079, 0.4541, 0.9623], ["H", "4e", 0.3057, 0.5806, 0.0598], ["H", "4e", 0.2311, -0.0492, 0.9727], ["H", "4e", 0.6331, 0.5588, 0.5785], ["As", "4e", 0.4739, 0.4666, 0.7109], ["O", "4e", -0.1688, 0.2037, 0.972], ["O", "4e", 0.0857, 0.7334, 0.3391], ["O", "4e", 0.1507, 0.4821, 0.9079], ["O", "4e", 0.2507, -0.036, 0.7273], ["O", "4e", 0.2615, 0.4896, 0.758], ["O", "4e", 0.3264, 0.0407, 0.563], ["O", "4e", 0.4728, 0.6289, 0.6519], ["O", "4e", 0.4124, 0.2145, 0.1568], ["O", "4e", 0.218, 0.0447, 0.9363]], "relaxed_in": "r²SCAN+rVV10", "starting_structure": "a measured one from the Crystallography Open Database"}, "ground_state": {"method": "r²SCAN+rVV10", "program": "dft", "energy_above_hull_meV_per_atom": 23}, "notes_on_the_results": {"notes": ["By their coarse meshes of k-points, the list's energies can be several meV off.", "The crystal's relaxation moved far from the starting structure.", "Spins are opposed in half of the Cu1–Cu2 pairs at 2.90 Å.", "This is the lowest state found from 54 collinear starts. The list's distances and energies, per Cu, are from rougher runs with fewer k-points, on the structure relaxed from parallel spins. With the two compared states relaxed and with the full k-points, this state lies 4.4 meV per Cu below parallel spins. The list leaves out further states, from −2.6 up."]}}